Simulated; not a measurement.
{"material": "YRh₂ on AlN(10-10)", "family": "contacts to nitride semiconductors", "design": {"semiconductor": "AlN", "face": "(10-10)", "contact": "YRh2"}, "name": "YRh₂ on AlN(10-10)", "semiconductor": "AlN", "semiconductor_face": "(10-10)", "contact": "YRh2", "contact_structure": "relaxed from COD 1537870", "contact_space_group": "Fd-3m", "spin": "none, so any magnetic order is left out", "terminating_element": null, "segregated_element": null, "method": "Periodic cells of alternating semiconductor and contact, each with two interfaces and its own orientation of the contact, which takes the strain. The learned potential PET-MAD chose each cell's endings and arrangement. Our DFT code then relaxed all but the semiconductor's middle in r²SCAN (PAW, 480 eV). A barrier joins r²SCAN's Fermi level to the bulk's HSE06 band edges through the electrostatic potential in that middle, with spin–orbit coupling in the valence edge. It and the interface energy are means of the cell's two interfaces. The interface energy is against the bulk semiconductor and the strained contact, whose strain energy is the learned potential's, at the chemical potentials given, and against the pure element for any added atoms. A relaxation has settled once its forces are under 0.12 eV/Å and the next step promises under 0.03 eV, or once they are under 0.35 eV/Å and two steps have gained under 0.03 eV.", "check_against_measurements": {"summary": "This method failed its comparison with measurements on such contacts. Against published electron barriers of 13 contacts on GaN and AlN, it was 1.16 eV off (root mean square), though studies of n-type and p-type layers differ by more than that among themselves. Within one study, the difference between two contacts was 1.00 eV off, which is worse than the 0.42 eV of predicting none. AlGaN₂, BN, most compounds and interface energies are unchecked. That comparison came before the search was made to favour stoichiometric faces, and a rerun of most of its cases was still worse than predicting none. The calculated gaps of GaN and AlN are 3.15 and 5.61 eV, against a measured 3.43 (Liu et al., MRS Proceedings) and 6.02 (Physical Review B 82, 075208, 2010). So these values are this method's, and aren't known to be a real contact's.", "properties": {}}, "notes": ["with one cell, the barrier is that of the arrangement found, and another search could give a different one", "every interface is clean and at 0 K; the search lets the outer 3 to 4 Å of each crystal mix, which for a reactive metal can take up most or all of the contact, as that may be only 11 Å thick", "the search is short and can miss the lowest arrangement, and the barriers have no image lowering or band bending", "the k-mesh is shifted to leave out the zone's centre, so states at a band's very edge aren't sampled; a negative barrier means that the Fermi level lies in the band, and its size is rough", "VASP supplied the band edges' small steps from the k-mesh to the true extrema, and the spin–orbit shift"], "electron_barrier_eV": 3.07, "hole_barrier_eV": 2.54, "hse06_band_gap_eV": 5.61, "interface_energy_J_per_m2": 1.62, "values_are": "means over the cells", "cells_without_a_result": 0, "barrier_standard_error_eV": 0.27, "barrier_standard_error_is": "from the 0.27 eV by which such a contact's cells usually scatter", "chemical_potentials_against_the_elements_eV": {"Al": -1.63, "N": -1.63, "Y": -1.18, "Rh": -0.59}, "cells": [{"contact_face": "(111)", "contact_strains_percent": [1.5, -6.2], "area_angstrom2": 46.3, "formula": "Al52N54Rh24Y15", "electron_barrier_eV": 3.07, "hole_barrier_eV": 2.54, "interface_energy_J_per_m2": 1.62, "rough_electron_barriers_at_the_semiconductors_upper_and_lower_faces_from_the_field_in_its_middle_eV": [3.34, 2.8], "k_mesh": [6, 4, 1], "largest_force_eV_per_angstrom": 0.083, "relaxation_settled": true, "thickest_mixed_layer_angstrom": 0.0, "contact_atoms": 39, "contact_atoms_over_3.6_angstrom_from_the_semiconductors": 30, "structure_from_the_learned_potential": {"lattice_angstrom": [[0.0, 4.974, 0.0], [-9.318, 0.0, 0.0], [0.147, 1.42, 39.435]], "species": ["Y", "Y", "Rh", "Rh", "Rh", "Rh", "Rh", "Rh", "Y", "Y", "Y", "N", "Al", "N", "N", "Al", "N", "Al", "N", "N", "Al", "Al", "Al", "N", "Al", "N", "Al", "N", "N", "N", "N", "Al", "Al", "Al", "Al", "N", "Al", "N", "Al", "N", "Al", "N", "Al", "N", "Al", "N", "Al", "N", "Al", "N", "Al", "N", "Al", "N", "Al", "N", "Al", "N", "Al", "N", "Al", "N", "Al", "N", "Al", "N", "Al", "N", "Al", "N", "Al", "N", "Al", "N", "Al", "N", "Al", "N", "Al", "N", "Al", "N", "Al", "N", "Al", "N", "Al", "N", "Al", "N", "Al", "N", "Al", "N", "Al", "N", "Al", "N", "Al", "N", "Al", "N", "Al", "N", "Al", "N", "N", "Al", "N", "N", "Al", "Al", "Al", "N", "Al", "N", "N", "Y", "Y", "Rh", "Rh", "Y", "Y", "Rh", "Rh", "Rh", "Rh", "Rh", "Rh", "Y", "Y", "Rh", "Rh", "Y", "Y", "Rh", "Rh", "Rh", "Rh", "Rh", "Rh", "Y", "Y", "Rh", "Rh"], "cartesian_positions_angstrom": [[-6.584, 1.425, -16.498], [-1.943, 3.78, -16.38], [-8.861, 2.668, -15.074], [-6.753, 4.167, -14.892], [-1.994, 1.147, -14.925], [-4.26, 2.595, -14.885], [-4.33, 0.113, -14.653], [-9.024, 0.18, -14.066], [-6.728, 2.103, -13.218], [-1.29, 2.901, -13.059], [-3.181, 0.268, -11.828], [-3.031, 2.86, -11.37], [-9.264, 4.972, -11.321], [-6.252, 3.013, -11.179], [-0.009, 3.076, -11.188], [-6.263, 4.801, -10.972], [-1.452, 0.598, -10.361], [-4.619, 2.505, -10.37], [-4.762, 0.602, -10.331], [-7.78, 0.595, -10.342], [-7.822, 2.485, -10.266], [-1.544, 2.484, -10.241], [-1.545, 4.984, -8.562], [-4.646, 3.084, -8.563], [-4.648, 4.983, -8.52], [-7.772, 3.084, -8.502], [-7.789, 4.98, -8.48], [-1.558, 3.089, -8.492], [-3.099, 0.602, -7.649], [-6.214, 0.594, -7.634], [-0.012, 0.604, -7.619], [-6.198, 2.496, -7.628], [-3.111, 2.5, -7.616], [-0.009, 2.498, -7.592], [-6.211, 0.012, -5.822], [-6.208, 3.086, -5.842], [-3.103, 0.016, -5.831], [-3.109, 3.09, -5.836], [-0.003, 0.014, -5.816], [-0.0, 3.091, -5.822], [-7.765, 2.501, -4.931], [-7.765, 0.602, -4.931], [-4.659, 2.501, -4.931], [-4.659, 0.602, -4.931], [-1.553, 2.501, -4.931], [-1.553, 0.602, -4.931], [-4.659, 0.014, -3.138], [-4.659, 3.089, -3.138], [-1.553, 0.014, -3.138], [-1.553, 3.089, -3.138], [-7.765, 0.014, -3.138], [-7.765, 3.089, -3.138], [-6.212, 2.501, -2.242], [-6.212, 0.602, -2.242], [-3.106, 2.501, -2.242], [-3.106, 0.602, -2.242], [0.0, 2.501, -2.242], [0.0, 0.602, -2.242], [-3.106, 0.014, -0.448], [-3.106, 3.089, -0.448], [0.0, 0.014, -0.448], [0.0, 3.089, -0.448], [-6.212, 0.014, -0.448], [-6.212, 3.089, -0.448], [-4.659, 2.501, 0.448], [-4.659, 0.602, 0.448], [-1.553, 2.501, 0.448], [-1.553, 0.602, 0.448], [-7.765, 2.501, 0.448], [-7.765, 0.602, 0.448], [-1.553, 0.014, 2.242], [-1.553, 3.089, 2.242], [-7.765, 0.014, 2.242], [-7.765, 3.089, 2.242], [-4.659, 0.014, 2.242], [-4.659, 3.089, 2.242], [-3.106, 2.501, 3.138], [-3.106, 0.602, 3.138], [0.0, 2.501, 3.138], [0.0, 0.602, 3.138], [-6.212, 2.501, 3.138], [-6.212, 0.602, 3.138], [0.0, 0.014, 4.931], [0.0, 3.089, 4.931], [-6.212, 0.014, 4.931], [-6.212, 3.089, 4.931], [-3.106, 0.014, 4.931], [-3.106, 3.089, 4.931], [-1.548, 2.5, 5.817], [-1.551, 0.603, 5.829], [-7.762, 2.505, 5.845], [-7.761, 0.601, 5.847], [-4.664, 2.5, 5.813], [-4.666, 0.604, 5.824], [-4.679, 4.987, 7.608], [-4.676, 3.092, 7.597], [-1.543, 4.989, 7.621], [-1.541, 3.09, 7.604], [-7.755, 4.991, 7.646], [-7.751, 3.089, 7.661], [-3.112, 2.502, 8.445], [-3.129, 0.611, 8.478], [-6.188, 2.508, 8.559], [-9.302, 0.601, 8.539], [-9.321, 2.499, 8.538], [-6.208, 0.604, 8.581], [-3.118, 3.126, 10.21], [-3.151, 4.995, 10.256], [-6.046, 3.106, 10.357], [-0.104, 3.103, 10.325], [-6.17, 5.0, 10.383], [-9.331, 4.994, 10.342], [-1.658, 2.488, 11.134], [-1.6, 0.636, 11.072], [-4.518, 2.489, 11.234], [-4.629, 0.602, 11.343], [-7.751, 0.354, 11.384], [-7.739, 2.722, 11.705], [-2.003, 0.218, 13.189], [-8.271, 0.246, 13.47], [-3.316, 2.737, 13.511], [-5.312, 0.246, 13.627], [-0.311, 2.705, 14.422], [-7.337, 3.957, 15.599], [-5.066, 2.708, 15.477], [-0.384, 0.209, 15.83], [-2.749, 1.453, 15.809], [-2.752, 3.929, 15.85], [-7.371, 1.463, 15.722], [-5.051, 0.238, 17.144], [-0.414, 2.716, 17.54], [-1.916, 0.208, 18.014], [-6.528, 2.765, 17.882], [-3.492, 2.727, 18.52], [-8.014, 0.241, 18.455], [-1.065, 1.465, 20.161], [-5.727, 3.995, 20.197], [-1.1, 3.956, 20.272], [-5.728, 1.503, 20.093], [-3.409, 0.255, 20.216], [-8.056, 2.752, 20.125], [-3.405, 2.735, 21.796], [-8.058, 0.305, 21.712], [-0.243, 2.664, 22.384], [-4.942, 0.327, 22.427]]}, "structure_relaxed_in_r2scan": {"lattice_angstrom": [[0.0, 4.974, 0.0], [-9.318, 0.0, 0.0], [0.22, 1.301, 39.495]], "species": ["Y", "Y", "Rh", "Rh", "Rh", "Rh", "Rh", "Rh", "Y", "Y", "Y", "N", "Al", "N", "N", "Al", "N", "Al", "N", "N", "Al", "Al", "Al", "N", "Al", "N", "Al", "N", "N", "N", "N", "Al", "Al", "Al", "Al", "N", "Al", "N", "Al", "N", "Al", "N", "Al", "N", "Al", "N", "Al", "N", "Al", "N", "Al", "N", "Al", "N", "Al", "N", "Al", "N", "Al", "N", "Al", "N", "Al", "N", "Al", "N", "Al", "N", "Al", "N", "Al", "N", "Al", "N", "Al", "N", "Al", "N", "Al", "N", "Al", "N", "Al", "N", "Al", "N", "Al", "N", "Al", "N", "Al", "N", "Al", "N", "Al", "N", "Al", "N", "Al", "N", "Al", "N", "Al", "N", "Al", "N", "N", "Al", "N", "N", "Al", "Al", "Al", "N", "Al", "N", "N", "Y", "Y", "Rh", "Rh", "Y", "Y", "Rh", "Rh", "Rh", "Rh", "Rh", "Rh", "Y", "Y", "Rh", "Rh", "Y", "Y", "Rh", "Rh", "Rh", "Rh", "Rh", "Rh", "Y", "Y", "Rh", "Rh"], "cartesian_positions_angstrom": [[-6.636, 1.552, -16.52], [-2.008, 3.9, -16.351], [-8.92, 2.802, -15.092], [-6.848, 4.349, -14.916], [-2.135, 1.258, -14.998], [-4.316, 2.719, -14.968], [-4.468, 0.237, -14.551], [-9.144, 0.28, -14.054], [-6.688, 2.236, -13.263], [-1.261, 2.874, -13.03], [-3.184, 0.247, -11.791], [-3.026, 2.887, -11.334], [-9.27, 4.994, -11.311], [-6.248, 3.045, -11.191], [-0.011, 3.096, -11.163], [-6.262, 4.854, -11.071], [-1.452, 0.615, -10.336], [-4.628, 2.515, -10.372], [-4.769, 0.615, -10.319], [-7.774, 0.604, -10.332], [-7.809, 2.496, -10.282], [-1.545, 2.49, -10.225], [-1.543, 4.989, -8.56], [-4.649, 3.088, -8.554], [-4.654, 4.986, -8.532], [-7.768, 3.087, -8.501], [-7.779, 4.982, -8.502], [-1.556, 3.099, -8.474], [-3.103, 0.606, -7.646], [-6.212, 0.596, -7.628], [-0.002, 0.604, -7.617], [-6.2, 2.497, -7.633], [-3.114, 2.504, -7.619], [-0.001, 2.5, -7.599], [-6.211, 0.014, -5.828], [-6.208, 3.087, -5.837], [-3.105, 0.017, -5.838], [-3.11, 3.09, -5.83], [-0.002, 0.014, -5.823], [0.001, 3.091, -5.818], [-7.765, 2.501, -4.931], [-7.765, 0.602, -4.931], [-4.659, 2.501, -4.931], [-4.659, 0.602, -4.931], [-1.553, 2.501, -4.931], [-1.553, 0.602, -4.931], [-4.659, 0.014, -3.138], [-4.659, 3.089, -3.138], [-1.553, 0.014, -3.138], [-1.553, 3.089, -3.138], [-7.765, 0.014, -3.138], [-7.765, 3.089, -3.138], [-6.212, 2.501, -2.242], [-6.212, 0.602, -2.242], [-3.106, 2.501, -2.242], [-3.106, 0.602, -2.242], [0.0, 2.501, -2.242], [0.0, 0.602, -2.242], [-3.106, 0.014, -0.448], [-3.106, 3.089, -0.448], [0.0, 0.014, -0.448], [0.0, 3.089, -0.448], [-6.212, 0.014, -0.448], [-6.212, 3.089, -0.448], [-4.659, 2.501, 0.448], [-4.659, 0.602, 0.448], [-1.553, 2.501, 0.448], [-1.553, 0.602, 0.448], [-7.765, 2.501, 0.448], [-7.765, 0.602, 0.448], [-1.553, 0.014, 2.242], [-1.553, 3.089, 2.242], [-7.765, 0.014, 2.242], [-7.765, 3.089, 2.242], [-4.659, 0.014, 2.242], [-4.659, 3.089, 2.242], [-3.106, 2.501, 3.138], [-3.106, 0.602, 3.138], [0.0, 2.501, 3.138], [0.0, 0.602, 3.138], [-6.212, 2.501, 3.138], [-6.212, 0.602, 3.138], [0.0, 0.014, 4.931], [0.0, 3.089, 4.931], [-6.212, 0.014, 4.931], [-6.212, 3.089, 4.931], [-3.106, 0.014, 4.931], [-3.106, 3.089, 4.931], [-1.55, 2.499, 5.819], [-1.552, 0.602, 5.826], [-7.762, 2.504, 5.85], [-7.761, 0.6, 5.843], [-4.665, 2.5, 5.819], [-4.666, 0.603, 5.822], [-4.679, 4.985, 7.614], [-4.677, 3.091, 7.598], [-1.55, 4.986, 7.626], [-1.545, 3.088, 7.599], [-7.759, 4.99, 7.647], [-7.751, 3.089, 7.66], [-3.113, 2.5, 8.454], [-3.131, 0.609, 8.483], [-6.188, 2.506, 8.568], [-9.307, 0.604, 8.529], [-9.326, 2.5, 8.535], [-6.212, 0.604, 8.572], [-3.116, 3.122, 10.205], [-3.158, 4.994, 10.272], [-6.046, 3.107, 10.361], [-0.104, 3.106, 10.305], [-6.178, 5.0, 10.377], [-9.342, 4.996, 10.332], [-1.654, 2.506, 11.165], [-1.604, 0.636, 11.078], [-4.497, 2.496, 11.265], [-4.651, 0.606, 11.324], [-7.766, 0.371, 11.374], [-7.754, 2.728, 11.68], [-1.863, 0.23, 13.213], [-8.256, 0.261, 13.467], [-3.276, 2.773, 13.582], [-5.228, 0.28, 13.59], [-0.248, 2.711, 14.479], [-7.265, 3.977, 15.611], [-5.014, 2.706, 15.529], [-0.318, 0.199, 15.914], [-2.669, 1.474, 15.859], [-2.71, 3.936, 15.906], [-7.342, 1.478, 15.816], [-5.021, 0.245, 17.156], [-0.367, 2.711, 17.605], [-1.883, 0.202, 18.065], [-6.507, 2.789, 17.921], [-3.48, 2.73, 18.565], [-7.976, 0.245, 18.53], [-1.059, 1.458, 20.225], [-5.734, 4.016, 20.271], [-1.069, 3.954, 20.289], [-5.68, 1.528, 20.106], [-3.396, 0.248, 20.237], [-8.034, 2.739, 20.152], [-3.385, 2.747, 21.827], [-8.042, 0.302, 21.763], [-0.196, 2.667, 22.421], [-4.931, 0.358, 22.435]]}}], "notes_on_the_results": {"known_limit": "This design's search didn't favour stoichiometric faces.", "notes": ["the chemical potentials given are in the middle of the range that the two crystals allow; the search could add or remove atoms at those, as if from a reservoir, and the interface energy includes what that gained; had the two crystals been their only source, with pure elements left over, the same cells would give about 2.8 J/m², or less if those elements reacted in turn"]}, "run_times": ["structure search with the learned potential PET-MAD (145 atoms): 653 s on 16 vCPUs (AMD EPYC).", "r²SCAN relaxation in our DFT code (145 atoms): 214 s on 16 vCPUs (AMD EPYC).", "r²SCAN single point in our DFT code (145 atoms): 721 s on 16 vCPUs (AMD EPYC)."]}